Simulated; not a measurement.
{"formula": "CH3LiO3", "space_group": "Pna2_1", "property": "Pockels effect", "method": {"name": "r²SCAN perturbation theory for χ⁽²⁾, the Raman tensors and the Born charges, and r²SCAN+rVV10 finite displacements for the vibrations at Γ, in a clamped cell at 0 K and at low optical frequency", "program": "The DFT code, with our own scripts for combining those by Veithen, Gonze and Ghosez's formula", "known_error": "In our tests on ten bulk crystals with gaps over 1.5 eV in r²SCAN, a main entry was typically 16% from the measured one and 0.6 to 1.3 times it, but three or four times off against films of AlN and GaN, and other entries were rougher."}, "notes": ["r is in Voigt's notation, with x, y and z along a, b and c. Symmetry gives the entries that aren't listed, and all change sign in the inverted crystal.", "Each largest value is over all polarisations of the light and directions of the field. The field's sense, which isn't given, is the one that makes r positive, and its parts' signs follow that.", "A field E changes the refractive index n by −n³rE/2.", "The groups that contain hydrogen are held in one orientation here. In a real crystal such groups often turn or are disordered, which can average their share of the effect away.", "The remaining notes are on the crystal's structure and ground state.", "The gap in r²SCAN+rVV10 is typically 20 to 30% too narrow, by our tests."], "structure": {"cell": {"a": 9.917, "b": 6.206, "c": 4.759}, "sites": [["Li", "4a", 0.0515, 0.114, 0], ["H", "4a", 0.0196, 0.5197, 0.3843], ["H", "4a", 0.1275, 0.6038, 0.6046], ["H", "4a", 0.2087, 0.6482, 0.1068], ["C", "4a", 0.2008, 0.1083, 0.4821], ["O", "4a", 0.0301, 0.6055, 0.5561], ["O", "4a", 0.0917, 0.0815, 0.6115], ["O", "4a", 0.2142, 0.0943, 0.2199]], "relaxed_in": "r²SCAN+rVV10", "starting_structure": "a calculated one from the Materials Project"}, "values": {"largest_r_pm_per_V": 1.84, "largest_n3r_pm_per_V": 5.95, "largest_n3r_over_the_permittivity_along_the_field_pm_per_V": 1.61, "of_the_largest_r": {"light_polarised": "at θ = 39° from z and φ = 90° from x", "field": "at θ = 62° from z and φ = −90° from x", "electrons_part_pm_per_V": 0.37, "ions_part_pm_per_V": 1.47, "clamped_permittivity_along_the_field": 3.69, "vibrations_that_give_most": [{"frequency_cm-1": 187, "part_pm_per_V": 0.81, "kinetic_energy": "38% on O, 32% on C and 26% on H"}, {"frequency_cm-1": 245, "part_pm_per_V": 0.53, "kinetic_energy": "73% on O and 17% on H"}]}, "r_pm_per_V": {"r13": -1.7, "r42": -1.67, "r33": 1.41, "r51": -0.86, "r23": -0.02}, "electrons_parts_pm_per_V": {"r13": -0.51, "r42": -0.27, "r33": 0.69, "r51": -0.49, "r23": -0.33}, "ions_parts_pm_per_V": {"r13": -1.19, "r42": -1.4, "r33": 0.72, "r51": -0.37, "r23": 0.32}, "refractive_indices_for_light_polarised": {"along a": 1.509, "along b": 1.378, "along c": 1.537}}, "ground_state": {"method": "r²SCAN+rVV10", "program": "dft", "energy_above_hull_meV_per_atom": 68, "magnetic_order": "none"}, "notes_on_the_results": {"notes": ["The electrons' response keeps r²SCAN's own gap, which is about 5.9 eV on its k-mesh, though a mesh can miss the band edges. The cell is clamped, as above its acoustic resonances, so the part that a piezoelectric strain adds is left out.", "An assumed error of 0.06 eV/Å² in the force constants could change the largest r by about 0.24 pm/V.", "The product n³r is largest for about the same light and field as r.", "The ratio of n³r to the clamped permittivity along the field is largest for about the same light and field as r."]}, "run_times": {"this_property": ["r²SCAN DFPT Raman tensors and χ⁽²⁾ with their ground state (32 atoms, 24 k-points, further k-points of its own for the field's response): 23 s on 16 vCPUs (AMD EPYC).", "r²SCAN+rVV10 finite-difference Γ-point phonons with their ground state (32 atoms, 36 k-points): 2.5 min on 16 vCPUs (AMD EPYC).", "r²SCAN DFPT permittivity and Born charges with their ground state (32 atoms, 36 k-points, further k-points of its own for the field's response): 11 s on 16 vCPUs (AMD EPYC).", "Together these used 48 vCPU-minutes."]}}